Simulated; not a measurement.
{"formula": "Cs2TlZn2F7", "space_group": "I4/mmm", "property": "refractive index and optical absorption", "method": {"name": "r²SCAN by independent particles, moved to HSE06's gap, without excitons, local fields, phonons or spin–orbit coupling", "program": "dft", "known_error": "In our tests on 54 crystals with direct gaps over 1.2 eV, it missed the refractive index measured below the gap by 3% on average, while Abbe numbers were about a quarter too high, and absorption near the edge was often only half the measured."}, "notes": ["If p, d or f levels of Tl form a band edge, spin–orbit coupling mixes them, which can shrink the spread between polarisations.", "The onsets rest on HSE06's gap, which is too narrow in such halides, and leave out excitons, which lower a real edge and so take back part of that error. In our tests on five, that gap lay from 1.5 eV under the measured edge of absorption to 0.3 above it.", "In our tests on five halides of Tl or Pb, HSE06's gap with the coupling was 0.4 to 1.0 eV narrower than the measured one.", "Coordinates of k are in the reciprocal axes of the conventional cell.", "The remaining notes are on the crystal's structure and ground state.", "Without spin–orbit coupling, the gap in r²SCAN of a halide of Tl or Pb is typically about 10% too narrow."], "caution": "Some of these results are doubtful; see the notes after them.", "structure": {"cell": {"a": 4.2, "c": 22.787}, "sites": [["Cs", "4e", 0, 0, 0.1845], ["Tl", "2a", 0, 0, 0], ["Zn", "4e", 0, 0, 0.4113], ["F", "2b", 0, 0, 0.5], ["F", "4e", 0, 0, 0.3238], ["F", "8g", 0, 0.5, 0.089]], "relaxed_in": "r²SCAN", "starting_structure": "a calculated one from the Alexandria database"}, "values": {"refractive_index_at_long_wavelengths": 1.66, "electronic_permittivity": 2.76, "refractive_index_at_589_nm": 1.68, "birefringence_at_long_wavelengths": 0.001, "birefringence_at_589_nm": 0.001, "abbe_number": 49, "onset_of_direct_absorption_at_1_per_μm_eV": 5.92, "onset_above_band_gap_eV": 0.36, "onset_of_direct_absorption_at_10_per_μm_eV": 5.95, "direct_absorption_at_589_nm_per_μm": 0, "efficiency_of_an_ideal_solar_cell_0.5_μm_thick_by_direct_absorption_percent": 0.0}, "ground_state": {"method": "r²SCAN", "program": "dft", "energy_above_hull_meV_per_atom": 13, "magnetic_order": "none"}, "notes_on_the_results": {"notes": ["Every transition is moved up by 0.74 eV, which makes the least direct gap 5.92 eV, as in HSE06. The band gap in HSE06 is 5.56 eV, and without phonons nothing is absorbed between the two.", "The transition across r²SCAN's least direct gap, at the zone-boundary point k = (0.5, 0, 0.5), is allowed: its Kane energy 2|p|²/m is 2.91 eV, as a mean over polarisations (4.4 across c and 0.00 along c).", "Some polarisation reaches 1 per μm at 5.92 eV, and at 6.24 eV all of them do, a spread of 0.32 eV. By axis, it is first reached at 5.92 eV across c and 6.24 eV along c.", "Up to 13 eV, the mean ε₂, smoothed by 0.1 eV, has peaks of 1.7 at 6.9 eV, 2.7 at 8.2 eV, 2.5 at 10.0 eV and 2.1 at 12.2 eV.", "Spin–orbit coupling, which is left out, narrows the least direct gap by 0.23 eV, and may move the onsets by as much."]}, "run_times": {"this_property": ["HSE06 single point with band energies (12 atoms, 25 k-points, bands at 5 k-points): 7 s on 16 vCPUs (AMD EPYC).", "r²SCAN single point with independent-particle optics (12 atoms, 100 k-points, 50-point k-mesh for the optics, 94 bands, k·p interpolation between the k-points): 20 s on 4 vCPUs (Intel Xeon).", "r²SCAN single point with independent-particle optics (12 atoms, 100 k-points, 1 k-point for the optics, 26 empty bands): 16 s on 4 vCPUs (Intel Xeon).", "Together these used 4.3 vCPU-minutes."]}}